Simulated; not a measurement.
{"material": "amorphous SiO₂/largely crystalline HfO₂ with an oxide layer of 75% Y and 25% W", "family": "dipole layers between amorphous silica and largely crystalline hafnia", "design": {"dopant": "Y", "codopant": "W", "share": 25}, "added_cations_1e14_per_cm2": {"W": 1.81, "Y": 5.44}, "method": "Learned potentials made this structure. NEP89 quenched the two films, and PET-MAD relaxed them, and then, with every mass set to 25 u, melted the middle of the stack at 5000 K, held it at 3200 K for 4.5 ps, cooled it to 1400 K in 9 ps and then to 100 K, and relaxed it. r²SCAN at 500 eV (PAW, Γ point, dipole correction) then relaxed it for up to 12 steps, towards 0.12 eV/Å. Atoms tagged 0 stayed where the potentials put them, and those tagged 2 moved as one body. The undoped stacks' and crystalline oxides' values were calculated beforehand in the DFT code, with the same PAW files. A threshold shift is the vacuum step of a blank, which is the same stack with a layer of HfO₂, less this stack's.", "check_against_measurements": "This method missed its check: for six elements, differences between mean shifts were 0.32 V off, where 0.25 was allowed and predicting no change gives 0.44. That supports a large change's direction, and not its size. The other quantities are unchecked. No measured shift was compared for W. Measured with Y alone, in other stacks: −0.14 V for 0.1 nm of its oxide, and −0.22 V for 0.7 nm (Zheng et al., IEEE Transactions on Electron Devices, 2022).", "limits": "There is no silicon channel, gate metal or fixed charge, and the layer was put at the interface by hand. The potentials have no explicit long-range electrostatics. PET-MAD's energies favour large dipoles more than r²SCAN's do, so it probably exaggerates differences between layers. The slab's free faces can set its gap. The melt's height is fixed by an assumed volume for each oxide, which the added thickness mostly repeats.", "note": "This is one small glass. Its step scatters from glass to glass by 0.6 to 1.2 V, depending on the layer, so only the mean of many is a prediction. A state's shares are as the DFT code divides it among the atoms, and another division would give other shares.", "zero_of_the_shifts": "The blank only adds HfO₂ to HfO₂, which should shift nothing, yet its vacuum step lies 0.26 ± 0.05 V from that of the stack with no layer, for an unknown cause. So the zero of these shifts is unsure by about that much, and those from the blank were mostly more negative than the measured ones.", "threshold_shift_of_all_cells_V": {"mean": -0.401, "standard_error": 0.072, "cells": 128, "mean_from_the_stack_with_no_layer": -0.137}, "r2SCAN": {"vacuum_step_hafnia_less_silica_eV": -2.085, "slab_gap_eV": 3.004, "highest_filled_state_shares": {"O": 0.95, "Si": 0.02, "Hf": 0.0, "Y": 0.02, "W": 0.0}, "lowest_empty_state_shares": {"O": 0.4, "Si": 0.0, "Hf": 0.05, "Y": 0.01, "W": 0.54}, "threshold_shift_V": 0.086, "largest_force_left_eV_per_angstrom": 0.056, "dopants": {"W": {"effective_coordination_number": 4.9, "oxygen_bond_angstrom": 1.863, "share_of_its_oxygens_on_Si": 0.0, "share_of_its_oxygens_on_Hf": 0.73}, "Y": {"effective_coordination_number": 5.32, "oxygen_bond_angstrom": 2.284, "share_of_its_oxygens_on_Si": 0.34, "share_of_its_oxygens_on_Hf": 0.62}}, "Si_O_Si_bridges": 44, "oxygens_on_one_Si": 8, "O_O_bonds": 0}, "HSE06_on_that_structure": {"vacuum_step_hafnia_less_silica_eV": -2.265, "slab_gap_eV": 4.092}, "structure_from_the_learned_potentials": {"cell_angstrom": [10.5, 10.5, 29.0], "elements": "O O O O Si O O Si O O O Si O O Si O O Si O O O O O O O O O O Si O Si O Si O O Si O Si O O O O Si O Si O O Si O O Si Si Si O O Si O O O O O Si Si O Si Si O Si Si Si O O O O O O O O O O O Hf Hf O Hf Hf O O O O O O O O O O O O O Hf O Hf O Hf O O O Hf O O O O Hf O O O O O Hf O Hf O Hf Hf Hf Hf Hf Hf Hf Hf O O O Hf Hf O O Hf O O O Hf O Hf O O O O Y O O O Y Y O O O O Y O Y W O Y O O W", "tags": "10111101010011110011001101001001100010001001010101010111000000010100100111211111222121211122212122222212121112221111221211211111212212222222111211111111111111111111111", "positions_angstrom": [[0.998, 1.952, 10.008], [8.316, 8.392, 5.594], [2.28, 1.588, 12.756], [0.504, 10.169, 12.234], [0.76, 1.065, 12.997], [8.199, 3.444, 15.05], [6.318, 6.711, 5.415], [3.856, 1.171, 12.374], [1.421, 1.264, 5.669], [6.545, 0.727, 10.219], [6.534, 1.057, 6.094], [5.37, 5.598, 6.107], [4.904, 9.155, 10.308], [4.267, 5.171, 9.793], [7.758, 8.826, 13.21], [10.398, 2.3, 12.352], [9.181, 1.003, 5.735], [1.27, 0.757, 8.966], [7.685, 10.176, 12.353], [9.053, 1.102, 10.502], [0.269, 9.429, 5.87], [5.67, 9.144, 5.902], [8.261, 7.551, 12.303], [3.238, 7.468, 9.201], [2.613, 5.385, 7.71], [5.701, 4.876, 12.034], [7.86, 4.992, 8.271], [8.038, 2.604, 7.452], [4.308, 5.31, 11.429], [3.978, 0.631, 5.87], [2.709, 4.539, 6.326], [9.022, 6.177, 10.157], [3.753, 8.094, 10.591], [3.137, 3.019, 6.623], [5.168, 0.045, 8.167], [8.206, 8.943, 8.494], [1.258, 9.828, 9.689], [0.126, 0.5, 6.252], [1.202, 4.577, 5.733], [2.591, 0.856, 8.039], [4.247, 10.289, 13.055], [9.595, 8.329, 7.915], [6.825, 8.054, 6.176], [4.338, 7.007, 11.655], [2.78, 1.459, 6.538], [4.027, 1.06, 10.708], [8.992, 4.563, 5.932], [9.03, 7.571, 10.907], [10.44, 6.802, 5.941], [7.452, 2.29, 12.183], [10.389, 5.257, 6.414], [1.068, 9.159, 11.131], [3.793, 6.082, 8.55], [0.1, 7.902, 11.097], [9.532, 3.703, 10.114], [7.662, 0.956, 11.362], [3.939, 5.173, 5.438], [8.042, 10.459, 7.928], [7.034, 8.044, 7.805], [0.086, 0.824, 7.865], [4.993, 6.322, 7.507], [9.786, 8.22, 6.3], [7.77, 4.099, 6.921], [8.272, 8.751, 10.068], [9.235, 4.966, 9.141], [5.108, 0.184, 9.803], [6.305, 4.276, 6.263], [5.329, 0.082, 6.544], [10.08, 2.328, 10.735], [7.97, 1.132, 6.817], [10.423, 5.112, 8.049], [2.559, 8.672, 11.543], [6.396, 5.552, 15.12], [2.291, 4.177, 19.443], [6.102, 7.226, 23.531], [2.279, 6.834, 19.655], [7.328, 7.63, 19.289], [9.599, 6.578, 15.22], [7.606, 3.02, 19.466], [5.168, 7.538, 16.147], [8.865, 1.975, 21.769], [2.145, 8.972, 23.157], [4.731, 0.223, 22.058], [5.41, 5.128, 17.809], [9.979, 3.725, 22.058], [4.472, 1.562, 16.245], [6.143, 5.47, 21.575], [6.408, 2.005, 17.38], [9.063, 8.59, 17.153], [0.597, 3.689, 15.209], [8.544, 7.221, 23.583], [3.292, 0.223, 23.582], [3.616, 5.473, 21.77], [4.909, 3.74, 19.956], [0.852, 7.225, 23.529], [9.716, 0.215, 19.829], [6.102, 3.722, 23.533], [0.895, 8.971, 21.572], [3.293, 3.722, 23.585], [2.144, 5.472, 23.157], [8.544, 0.222, 23.581], [7.397, 8.972, 23.158], [4.97, 6.961, 19.97], [2.145, 1.971, 23.157], [2.337, 8.381, 15.026], [0.893, 5.473, 21.571], [1.398, 8.878, 17.606], [1.907, 8.868, 19.532], [10.106, 3.845, 19.963], [3.616, 1.974, 21.769], [8.867, 8.972, 21.768], [8.864, 5.474, 21.767], [0.63, 1.988, 16.112], [9.208, 2.834, 17.264], [2.99, 4.724, 12.118], [2.24, 0.228, 20.008], [8.544, 3.724, 23.585], [6.143, 1.965, 21.575], [9.57, 4.923, 16.224], [0.892, 1.964, 21.573], [5.85, 2.012, 19.387], [10.138, 7.384, 19.86], [7.396, 1.971, 23.159], [9.416, 2.169, 19.179], [3.335, 8.431, 16.76], [3.804, 5.527, 19.102], [2.415, 2.068, 19.467], [0.692, 5.575, 19.408], [4.73, 3.724, 22.061], [5.708, 8.938, 19.498], [3.293, 7.222, 23.583], [6.144, 8.971, 21.575], [4.289, 10.136, 16.244], [9.981, 0.224, 22.056], [7.396, 5.473, 23.159], [3.616, 8.973, 21.768], [0.852, 3.725, 23.527], [4.731, 7.225, 22.058], [6.103, 0.224, 23.531], [0.852, 0.223, 23.529], [0.886, 1.914, 18.211], [8.826, 8.934, 19.018], [7.179, 10.171, 18.848], [9.981, 7.224, 22.056], [6.388, 8.323, 13.906], [6.313, 1.542, 14.969], [0.446, 5.389, 17.52], [8.898, 0.703, 16.033], [7.53, 7.47, 15.819], [4.496, 2.462, 13.124], [3.638, 5.877, 14.593], [3.982, 1.932, 18.218], [4.211, 8.284, 13.693], [2.774, 3.76, 13.996], [8.093, 5.633, 17.359], [3.807, 8.868, 18.718], [3.322, 6.262, 17.238], [4.522, 3.706, 15.619], [6.414, 3.549, 13.453], [2.575, 1.958, 15.761], [7.064, 5.384, 19.256], [4.792, 5.561, 15.972], [0.47, 0.712, 14.546], [0.122, 8.563, 15.532], [8.759, 8.947, 14.464], [5.001, 0.298, 20.053], [7.722, 1.99, 16.031]]}, "structure_after_r2SCAN": {"cell_angstrom": [10.5, 10.5, 29.0], "elements": "O O O O Si O O Si O O O Si O O Si O O Si O O O O O O O O O O Si O Si O Si O O Si O Si O O O O Si O Si O O Si O O Si Si Si O O Si O O O O O Si Si O Si Si O Si Si Si O O O O O O O O O O O Hf Hf O Hf Hf O O O O O O O O O O O O O Hf O Hf O Hf O O O Hf O O O O Hf O O O O O Hf O Hf O Hf Hf Hf Hf Hf Hf Hf Hf O O O Hf Hf O O Hf O O O Hf O Hf O O O O Y O O O Y Y O O O O Y O Y W O Y O O W", "tags": "10111101010011110011001101001001100010001001010101010111000000010100100111211111222121211122212122222212121112221111221211211111212212222222111211111111111111111111111", "positions_angstrom": [[1.061, 1.978, 9.993], [8.316, 8.392, 5.594], [2.455, 1.755, 12.691], [0.715, 10.224, 12.293], [0.98, 1.158, 12.988], [8.476, 3.617, 15.044], [6.318, 6.711, 5.415], [4.021, 1.307, 12.354], [1.421, 1.264, 5.669], [6.656, 0.688, 10.205], [6.534, 1.057, 6.094], [5.37, 5.598, 6.107], [4.905, 9.238, 10.316], [4.296, 5.18, 9.79], [7.937, 8.91, 13.244], [10.508, 2.316, 12.36], [9.181, 1.003, 5.735], [1.27, 0.757, 8.966], [7.845, 10.242, 12.368], [9.168, 1.102, 10.498], [0.269, 9.429, 5.87], [5.67, 9.144, 5.902], [8.329, 7.599, 12.33], [3.27, 7.484, 9.186], [2.613, 5.385, 7.71], [5.844, 4.921, 11.999], [7.86, 4.992, 8.271], [8.038, 2.604, 7.452], [4.445, 5.366, 11.413], [3.978, 0.631, 5.87], [2.709, 4.539, 6.326], [9.06, 6.187, 10.169], [3.813, 8.117, 10.556], [3.137, 3.019, 6.623], [5.168, 0.045, 8.167], [8.206, 8.943, 8.494], [1.306, 9.845, 9.714], [0.126, 0.5, 6.252], [1.202, 4.577, 5.733], [2.591, 0.856, 8.039], [4.373, 10.394, 12.987], [9.595, 8.329, 7.915], [6.825, 8.054, 6.176], [4.505, 7.06, 11.587], [2.78, 1.459, 6.538], [4.184, 1.213, 10.691], [8.992, 4.563, 5.932], [9.062, 7.591, 10.911], [10.44, 6.802, 5.941], [7.558, 2.342, 12.118], [10.389, 5.257, 6.414], [1.144, 9.178, 11.159], [3.793, 6.082, 8.55], [0.122, 7.966, 11.125], [9.568, 3.71, 10.118], [7.768, 0.981, 11.337], [3.939, 5.173, 5.438], [8.042, 10.459, 7.928], [7.034, 8.044, 7.805], [0.086, 0.824, 7.865], [4.993, 6.322, 7.507], [9.786, 8.22, 6.3], [7.77, 4.099, 6.921], [8.278, 8.746, 10.067], [9.235, 4.966, 9.141], [5.182, 0.246, 9.794], [6.305, 4.276, 6.263], [5.329, 0.082, 6.544], [10.16, 2.353, 10.745], [7.97, 1.132, 6.817], [10.423, 5.112, 8.049], [2.618, 8.619, 11.546], [6.774, 5.772, 15.099], [2.739, 4.349, 19.459], [6.586, 7.41, 23.527], [2.73, 7.004, 19.658], [7.819, 7.799, 19.323], [10.049, 6.75, 15.24], [8.022, 3.207, 19.457], [5.639, 7.674, 16.385], [9.349, 2.159, 21.765], [2.629, 9.156, 23.153], [5.215, 0.407, 22.054], [5.826, 5.227, 17.795], [10.463, 3.909, 22.054], [4.806, 1.756, 16.266], [6.627, 5.653, 21.571], [6.803, 2.185, 17.379], [9.514, 8.759, 17.14], [0.909, 3.803, 15.174], [9.028, 7.405, 23.579], [3.777, 0.406, 23.578], [4.1, 5.657, 21.766], [5.377, 3.953, 19.97], [1.336, 7.408, 23.525], [10.154, 0.402, 19.834], [6.586, 3.906, 23.529], [1.379, 9.155, 21.568], [3.777, 3.906, 23.581], [2.628, 5.656, 23.153], [9.028, 0.406, 23.577], [7.881, 9.155, 23.154], [5.452, 7.119, 19.95], [2.629, 2.154, 23.153], [2.726, 8.507, 15.049], [1.377, 5.657, 21.567], [1.845, 9.069, 17.629], [2.385, 9.048, 19.537], [10.557, 4.004, 19.954], [4.1, 2.158, 21.765], [9.351, 9.156, 21.764], [9.348, 5.658, 21.763], [0.948, 2.119, 16.116], [9.602, 2.98, 17.239], [3.146, 4.839, 12.179], [2.734, 0.405, 20.045], [9.028, 3.908, 23.581], [6.627, 2.148, 21.571], [9.96, 5.087, 16.211], [1.376, 2.148, 21.569], [6.253, 2.219, 19.379], [10.607, 7.556, 19.859], [7.88, 2.155, 23.155], [9.81, 2.353, 19.167], [3.755, 8.598, 16.77], [4.246, 5.693, 19.11], [2.769, 2.237, 19.465], [1.141, 5.746, 19.402], [5.214, 3.908, 22.057], [6.186, 9.108, 19.467], [3.777, 7.406, 23.579], [6.628, 9.154, 21.571], [4.619, 10.334, 16.264], [10.465, 0.407, 22.052], [7.88, 5.656, 23.155], [4.1, 9.156, 21.764], [1.337, 3.908, 23.523], [5.215, 7.408, 22.054], [6.587, 0.408, 23.527], [1.336, 0.407, 23.525], [1.27, 2.051, 18.201], [9.3, 9.104, 19.005], [7.649, 10.308, 18.773], [10.465, 7.407, 22.052], [6.58, 8.487, 14.007], [6.652, 1.634, 14.962], [0.832, 5.477, 17.532], [9.282, 0.884, 15.984], [7.917, 7.639, 15.881], [4.699, 2.543, 13.172], [4.048, 6.059, 14.615], [4.375, 2.136, 18.248], [4.429, 8.386, 13.585], [3.054, 3.932, 14.071], [8.49, 5.818, 17.341], [4.26, 9.029, 18.73], [3.712, 6.386, 17.243], [4.944, 3.863, 15.592], [6.627, 3.639, 13.426], [2.914, 2.16, 15.792], [7.479, 5.569, 19.251], [5.207, 5.731, 15.995], [0.841, 0.815, 14.564], [0.487, 8.763, 15.477], [9.032, 9.029, 14.425], [5.504, 0.467, 20.043], [8.055, 2.135, 15.989]]}, "run_times": ["melt and quench of 2 cells with the learned potential PET-MAD, 64 runs (167 atoms): 2,083 to 6,681 s each on 4 vCPUs (AMD EPYC, Intel Xeon).", "r²SCAN relaxation, 128 runs (167 atoms): 107 to 625 s each on 16 vCPUs (AMD EPYC, Intel Xeon).", "HSE06 single point, 4 runs (167 atoms): 434 to 575 s each on 16 vCPUs (AMD EPYC)."]}